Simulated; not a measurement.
{"formula": "LaMg3Ni8", "space_group": "R3m", "property": "electric field gradients and quadrupole couplings", "method": {"name": "r²SCAN", "program": "our DFT code", "known_error": "In our tests on 74 crystals, none a known magnet or with a U, 83 quadrupole couplings lay typically 10% from the measured ones, but small ones can be far off, and in four salts with nearly degenerate d orbitals Fe's Mössbauer splittings were mostly 1.6 to 3 times too large."}, "notes": ["The gradients are for atoms at rest. Vzz is the tensor's principal value of largest size. A coupling is the size of eQVzz/h, for the isotope's tabulated quadrupole moment Q (Stone, IAEA, INDC(NDS)-0833, 2021). A site's number counts its element's sites in the structure's order.", "The gradient at Ni1, Ni2, Ni3 and Ni4 is less sure than the known error says. In our repeats of gradients over 0.3 × 10²¹ V/m² that passed our other checks, our DFT code's and VASP's sizes differed by over a quarter at 17 of 48 sites of Ni and 12 of 44 of Ir, against 4% of all others.", "The gradients are those of the magnetic state, whose order, uneven filling of the orbitals or slight distortion can give a site a gradient or an asymmetry that the structure's symmetry forbids. Where it makes a site's atoms differ, the largest is given. An NQR line leaves out the hyperfine field of that order, which would split it."], "caution": "The crystal's structure or ground state is in some doubt; see the notes after the results.", "values": {"sites": {"La": {"Vzz_1e21_V_per_m2": -1.67, "asymmetry": 0.0, "Vzz_axis": "along c (towards a neighbouring Mg)", "isotope": "139La", "quadrupole_coupling_size_MHz": 8.33, "highest_NQR_line_MHz": 1.78}, "Mg1": {"Vzz_1e21_V_per_m2": 0.05, "asymmetry": 0.0, "isotope": "25Mg", "quadrupole_coupling_size_MHz": 0.26, "highest_NQR_line_MHz": 0.078}, "Mg2": {"Vzz_1e21_V_per_m2": -0.04, "asymmetry": 0.0, "isotope": "25Mg", "quadrupole_coupling_size_MHz": 0.212, "highest_NQR_line_MHz": 0.064}, "Mg3": {"Vzz_1e21_V_per_m2": 0.9, "asymmetry": 0.0, "isotope": "25Mg", "quadrupole_coupling_size_MHz": 4.31, "highest_NQR_line_MHz": 1.29}, "Ni1": {"Vzz_1e21_V_per_m2": -5.46, "asymmetry": 0.0, "isotope": "61Ni", "quadrupole_coupling_size_MHz": 21.4, "highest_NQR_line_MHz": 10.7}, "Ni2": {"Vzz_1e21_V_per_m2": -0.84, "asymmetry": 0.0, "isotope": "61Ni", "quadrupole_coupling_size_MHz": 3.29, "highest_NQR_line_MHz": 1.65}, "Ni3": {"Vzz_1e21_V_per_m2": -3.37, "asymmetry": 0.26, "isotope": "61Ni", "quadrupole_coupling_size_MHz": 13.2, "highest_NQR_line_MHz": 6.67}, "Ni4": {"Vzz_1e21_V_per_m2": -2.38, "asymmetry": 0.01, "isotope": "61Ni", "quadrupole_coupling_size_MHz": 9.34, "highest_NQR_line_MHz": 4.67}}}, "structure": {"cell": {"a": 4.862, "c": 24.281}, "sites": [["La", "3a", 0, 0, 0], ["Mg", "3a", 0, 0, 0.129], ["Mg", "3a", 0, 0, 0.4958], ["Mg", "3a", 0, 0, 0.612], ["Ni", "3a", 0, 0, 0.3103], ["Ni", "3a", 0, 0, 0.8119], ["Ni", "9b", 0.1657, 0.8343, 0.3988], ["Ni", "9b", 0.1693, 0.8307, 0.8917]], "relaxed_in": "r²SCAN", "starting_structure": "a calculated one from the Alexandria database"}, "ground_state": {"method": "r²SCAN", "program": "our DFT code", "energy_above_hull_meV_per_atom": 16, "magnetic_order": "ferromagnetic", "kind_of_order_is_decided_in_this_method": false}, "notes_on_the_results": {"notes": ["At Mg1, Mg2, Mg3, Ni1, Ni2, Ni3 and Ni4, a coarser mesh of k-points may change the gradient by up to a quarter, or by 0.04 × 10²¹ V/m² where it is small.", "The remaining notes are on the crystal's structure and ground state.", "The magnetic order is undecided, since the lowest states are too close to rank with confidence. DFT often gives a metal weak moments that the real one lacks, so this one's may not be real."]}, "run_times": {"this_property": ["Our DFT code, r²SCAN single point with electric field gradients, 2 runs (12 atoms, spin-polarised): 68 s (500 k-points) and 1.7 min (1,323 k-points) on 16 vCPUs (AMD EPYC)."]}}